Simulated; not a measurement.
{"formula": "YAlO3", "space_group": "P6_3/mmc", "property": "relaxed structure and ground state", "method": {"name": "revPBE", "program": "dft", "in_general": "The crystal is relaxed with density functional theory in a plane-wave PAW code, using revPBE, a GGA functional, with spin. DFT starts from a learned potential's guess (PET-MAD or PET-OMat) where that lies near the starting structure, and from the starting structure too where the guess goes far. A few collinear magnetic orders are tried wherever a moment survives, and the relaxation keeps the starting symmetry unless such an order lowers it. All this is at 0 K, for perfectly ordered crystals, without zero-point energy, spin–orbit coupling, a Hubbard U or long-range dispersion forces.", "caveats": ["This hexagonal YAlO₃ follows an early report. A later study finds that compound to hold carbonate."]}, "values": {"volume_Å3_per_atom": 12.21, "density_g_per_cm3": 4.46, "formation_energy_eV_per_atom": -3.06, "band_gap_eV": 3.57, "least_direct_gap_eV": 3.89, "magnetic_order": "none"}, "structure": {"cell": {"a": 3.498, "c": 11.524}, "sites": [["Y", "2a", 0, 0, 0], ["Al", "2c", "1/3", "2/3", 0.25], ["O", "2b", 0, 0, 0.25], ["O", "4f", "1/3", "2/3", 0.0912]], "relaxed_in": "revPBE", "starting_structure": "a calculated one from the Materials Project", "before_relaxation": {"space_group": "P6_3/mmc", "cell": {"a": 3.489, "c": 11.484}, "sites": [["Y", "2a", 0, 0, 0], ["Al", "2c", "1/3", "2/3", 0.25], ["O", "2b", 0, 0, 0.25], ["O", "4f", "1/3", "2/3", 0.0917]]}}, "notes_on_the_results": {"notes": ["Relaxed YAlO₃: space group P6_3/mmc, 10 atoms in the primitive cell, 12.21 Å³ per atom, 4.46 g/cm³", "Neighbours: Y has 8 O (6 at 2.28 and 2 at 2.88 Å). Al has 5 O (2 at 1.83 and 3 at 2.02 Å) [AlO₅ trigonal bipyramid]. O1 has 3 Al at 2.02 Å and 2 Y at 2.88 Å. O2 has 1 Al at 1.83 Å and 3 Y at 2.28 Å. The shortest Y–Y distance is 3.50 Å, Al–Al 3.50 Å and Y–Al 3.52 Å.", "Formation energy: −3.060 eV per atom, from hcp Y (space group P6_3/mmc), fcc Al (space group Fm-3m) and O₂ molecules.", "Magnetism: no moments survive from a start with parallel spins.", "Band gap (revPBE): 3.57 eV, indirect, from K to Γ. The least direct gap is 3.89 eV, at Γ."]}, "run_times": {"this_calculation": ["The learned potential PET-MAD, first guess at the structure, which DFT may not use (10 atoms): 9 s on 4 vCPUs (Intel Xeon).", "revPBE single point, 2 runs (10 atoms): 6 s (98 k-points, spin-polarised) and 6 s (484 k-points) on 4 vCPUs (AMD EPYC).", "revPBE relaxation (10 atoms, 98 k-points, 6 steps): 8 s on 4 vCPUs (Intel Xeon).", "revPBE single point with band energies, 2 runs (10 atoms, 98 k-points): 5 s (bands at 6 k-points) and 9 s (bands at 58 k-points) on 4 vCPUs (AMD EPYC).", "Together these used 2.9 vCPU-minutes."]}}